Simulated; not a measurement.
{"formula": "LaAgOTe", "space_group": "P4/nmm", "property": "lattice thermal conductivity", "of": {"temperature_K": 300}, "method": {"name": "the phonons' Boltzmann equation with three-phonon, four-phonon and isotope scattering, and wave-like tunnelling between branches, on forces from r²SCAN", "program": "The DFT code, phono3py 4.13 and FourPhonon 1.3, with our own scripts for the force constants", "known_error": "In our test of r²SCAN near 300 K on 7 crystals with such strongly damped phonons, it was typically a factor of 1.4 from the measured value, and mostly too low."}, "notes": ["The crystal is taken as perfectly ordered, and any mixing of its elements on one kind of site, as in a solid solution, would usually lower the conductivity, and greatly if their masses differ widely.", "The conductivity is a mean over directions, for the perfect lattice as it is at 0 K, whether or not that survives to this temperature.", "The force constants were fitted to the forces in 90 randomly displaced supercells, with Born charges found by perturbation theory with r²SCAN.", "The strongest bonds set the cubic forces' share, which says little of a loosely held atom.", "The carriers' medians are weighted by the heat that each mode carries, and that of the free path needn't be the product of the other two. These medians follow whichever modes still carry the heat, so more scattering can raise them.", "The carriers' speed along a direction is only its part that way, and the figures that name no direction are of the mean.", "Branches are counted from the lowest at each wavevector.", "The phonons' mesh has 1,575 wavevectors, and a listed mode's share of the heat is that of all its equivalent wavevectors together. The modes nearest Γ also stand for the longer waves that the mesh misses, so their shares, and those of the lowest frequencies, depend on the mesh.", "Tunnelling between branches is in the conductivity, and is left out of the shares of the heat and of the medians.", "Wavevectors q are in the reciprocal axes of the conventional cell.", "The values leave out spin–orbit coupling.", "The remaining notes are on the crystal's structure and ground state.", "r²SCAN puts Cu's and Ag's filled d levels too high, so such a compound's gap is typically 0.6 to 1.1 eV too narrow, and can close.", "With spin–orbit coupling a gap in r²SCAN is usually too narrow, so it needn't be nearer the real one than the gap without."], "caution": "Some of these results are doubtful; see the notes after them.", "values": {"conductivity_W_per_m_K": 1.4, "conductivity_by_axis_W_per_m_K": {"a": 1.7, "b": 1.7, "c": 0.68}, "isotopically_pure_conductivity_W_per_m_K": 1.4, "conductivity_in_100_nm_grains_W_per_m_K": 1.2, "conductivity_by_axis_within_one_100_nm_grain_W_per_m_K": {"a": 1.6, "b": 1.6, "c": 0.46}, "frequency_below_which_heat_is_carried_in_100_nm_grains_cm-1": {"50%": 102, "90%": 349}, "percent_of_heat_by_the_lowest_three_branches_in_100_nm_grains": 28, "lattice_thermal_diffusivity_mm2_per_s": 0.8, "isochoric_heat_capacity_MJ_per_m3_K": 1.73, "heat_carriers": {"median_free_path_nm": 3.2, "median_speed_km_per_s": 2.0, "median_lifetime_ps": 1.8, "percent_of_heat_capacity_that_carries_half_the_heat": 5.9}, "heat_carriers_along_the_best_direction": {"median_speed_km_per_s": 1.6, "median_lifetime_ps": 1.2, "percent_of_heat_capacity_that_carries_half_the_heat": 4.7}, "heat_carriers_along_the_worst_direction": {"median_speed_km_per_s": 2.0, "median_lifetime_ps": 14, "percent_of_heat_capacity_that_carries_half_the_heat": 0.08}, "frequency_below_which_heat_is_carried_cm-1": {"50%": 89, "90%": 342}, "percent_of_heat_by_frequency_cm-1": {"0 to 50": 37, "50 to 100": 18, "100 to 150": 6, "150 to 200": 4, "200 to 250": 0, "250 to 300": 10, "300 to 350": 16, "350 to 400": 3, "400 to 450": 4, "over 450": 2}, "percent_of_heat_by_branch": {"1": 11, "2": 10, "3": 15, "4": 2, "5": 2, "6": 1, "7 to 24": 59}, "modes_that_carry_the_most_heat": [{"branch": 3, "at": "q = (0, 0, 1/7)", "equivalent_wavevectors": 2, "frequency_cm-1": 16, "speed_km_per_s": 3.3, "lifetime_ps": 96, "percent_of_heat": 4.1}, {"branch": 3, "at": "q = (1/15, 0, 0)", "equivalent_wavevectors": 4, "frequency_cm-1": 21, "speed_km_per_s": 3.8, "lifetime_ps": 25, "percent_of_heat": 3.2}, {"branch": 1, "at": "q = (1/15, 0, 1/7)", "equivalent_wavevectors": 8, "frequency_cm-1": 13, "speed_km_per_s": 1.8, "lifetime_ps": 57, "percent_of_heat": 2.7}, {"branch": 3, "at": "q = (1/15, 0, 1/7)", "equivalent_wavevectors": 8, "frequency_cm-1": 27, "speed_km_per_s": 3.5, "lifetime_ps": 12, "percent_of_heat": 2.2}, {"branch": 1, "at": "q = (1/15, 0, 0)", "equivalent_wavevectors": 4, "frequency_cm-1": 11, "speed_km_per_s": 2.1, "lifetime_ps": 30, "percent_of_heat": 1.2}, {"branch": 2, "at": "q = (1/15, 1/15, 0)", "equivalent_wavevectors": 4, "frequency_cm-1": 17, "speed_km_per_s": 2.1, "lifetime_ps": 33, "percent_of_heat": 1.1}, {"branch": 2, "at": "q = (1/15, 0, 1/7)", "equivalent_wavevectors": 8, "frequency_cm-1": 15, "speed_km_per_s": 2.1, "lifetime_ps": 14, "percent_of_heat": 0.9}, {"branch": 2, "at": "q = (1/15, 0, 0)", "equivalent_wavevectors": 4, "frequency_cm-1": 12, "speed_km_per_s": 2.2, "lifetime_ps": 20, "percent_of_heat": 0.9}], "heat_capacity_weighted_anharmonic_linewidth_percent_of_frequency": 7.2, "cubic_forces_at_classical_thermal_displacements_percent_of_harmonic": 18, "four_phonon_percent_of_heat_carrying_phonons_scattering": 13, "tunnelling_percent_of_conductivity": 10}, "structure": {"origin_choice": 2, "cell": {"a": 4.236, "c": 9.983}, "sites": [["Ag", "2a", 0.75, 0.25, 0], ["La", "2c", 0.25, 0.25, 0.3838], ["O", "2b", 0.75, 0.25, 0.5], ["Te", "2c", 0.25, 0.25, 0.802]], "relaxed_in": "r²SCAN", "starting_structure": "a calculated one, made by putting other elements into a structure from the Materials Project or the Crystallography Open Database and relaxing it with the learned potential PET-OMat"}, "ground_state": {"method": "r²SCAN", "program": "dft", "energy_above_hull_meV_per_atom": 0, "magnetic_order": "none"}, "notes_on_the_results": {"notes": ["The conductivity would be 16% higher without four-phonon scattering, and 2% lower in the relaxation-time approximation.", "Our own correction for the longest sound waves, which phono3py's mesh samples poorly, gives 7% of the conductivity.", "The grains' walls are taken to scatter every phonon. The conductivity in grains includes 0.14 W/(m K) of tunnelling, which was calculated again with the walls' scattering added to the modes' widths. The values by axis within one grain include tunnelling.", "Tunnelling isn't calculated again for the mean values without four-phonon scattering and with one isotope of each element, but is held at 0.14 W/(m K).", "By the fitted force constants, the lowest optical mode at Γ is 46 cm⁻¹, moving the atoms mostly perpendicular to c, with 60% of its kinetic energy on Ag and 36% on La; and the lowest mode of the waves that double the cell, at Z, is 31 cm⁻¹, moving the atoms mostly perpendicular to c, with 69% of its kinetic energy on La and 20% on Te. Under 40 cm⁻¹ the fit can be off by tens of cm⁻¹, and can hide a weak instability. A mode can be low because its atoms are heavy, so these shares needn't show which atom is held most loosely.", "At 300 K its phonons are strongly damped. Heat then also shifts their frequencies, which is left out, and can change the value by a third or more.", "A separate calculation of its harmonic spectrum, by frozen waves, found no imaginary mode at its own wavevectors."]}, "run_times": {"this_property": ["Drawing of randomly displaced supercells: 2 s on 4 vCPUs (Intel Xeon).", "r²SCAN single point, 72 runs: from 14 s (24 atoms, 2×2×2 k-mesh) to 40 s (40 atoms, 6 k-points) on 4 vCPUs (AMD EPYC), summing to 31 min.", "r²SCAN single point, 22 runs (40 atoms): from 9 s (2×2×2 k-mesh) to 22 s (8 k-points) on 16 vCPUs (AMD EPYC), summing to 4.8 min.", "r²SCAN DFPT permittivity and Born charges with their ground state (8 atoms, 100 k-points, further k-points of its own for the field's response): 22 s on 16 vCPUs (AMD EPYC).", "phono3py and FourPhonon, phonon Boltzmann transport with three-phonon scattering and randomly sampled four-phonon processes, after a fit of force constants to given forces (8 atoms, 1,575 three-phonon q-points): 3.6 min on 16 vCPUs (AMD EPYC).", "Together these used 4.4 vCPU-hours."]}}